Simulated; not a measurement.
{"material": "PbZr₀.₅Ti₀.₅O₃/Ba₀.₅Sr₀.₅Zr₀.₇₅Hf₀.₂₅O₃ on Ba₀.₅Sr₀.₅Zr₀.₇₅Hf₀.₂₅O₃(001)", "family": "junctions of perovskite oxides", "design": {"substrate": "Ba0.5Sr0.5Zr0.75Hf0.25O3", "face": "001", "first": "PbZr0.5Ti0.5O3", "second": "Ba0.5Sr0.5Zr0.75Hf0.25O3"}, "junction": "PbZr₀.₅Ti₀.₅O₃/Ba₀.₅Sr₀.₅Zr₀.₇₅Hf₀.₂₅O₃ on Ba₀.₅Sr₀.₅Zr₀.₇₅Hf₀.₂₅O₃(001)", "structure": "perovskite", "substrate": "Ba₀.₅Sr₀.₅Zr₀.₇₅Hf₀.₂₅O₃", "face": "(001)", "method": {"program": "dft", "version": "0.2.0 for most permittivities and relaxations of superlattices", "settings": "PAW at 520 eV. Each layer is relaxed in r²SCAN as a strained bulk crystal. Its band edges are those of a dielectric-dependent hybrid, which is PBE0 with its share of exact exchange set once to the inverse of the layer's electronic permittivity in r²SCAN. r²SCAN adds the shifts from a finer k-mesh and from spin–orbit coupling. The potentials at the atoms of an r²SCAN superlattice line up the two layers, whose middles are held while the interfaces relax, and the barriers are the mean of its two interfaces'."}, "check_against_measurements": {"summary": "The barrier for holes was compared with five measured junctions (Schafranek et al., 2011; Treske et al., 2015; Baniecki et al., 2017; Kim et al., 2019; Hoffmann et al., 2026), which are too few for a verdict. Two of the five are photoemission values that their authors think 0.3 and 0.4 eV too small, and two more junctions were left out since laboratories disagree. Its mean error was 0.58 eV in a value, more than the measured values' mean size of 0.34 eV, and 0.43 eV in a change between two junctions, which beats predicting no change (0.73 eV) only through one of the five. Two barriers calculated as 1.1 eV were measured as 0.16 and 0.30 eV, and one calculated as −0.54 eV as 0.15 eV. HSE06, which hadn't been chosen beforehand, did better on the same five, with 0.37 eV in a value and 0.16 eV in a change. The barrier for electrons did worse than predicting no change, with a mean error of 1.2 eV on six junctions, whose values were derived from valence offsets and gaps, or from tunnelling fits that their authors call underestimates (Kim et al., 2017 and 2019; Cho et al., 2021). Alloys and the gaps are unchecked.", "properties": {"barrier for holes": {"bar": "missed, with too few cases, an error in a change of 0.43 eV, against a bar of 0.35 and 0.73 for predicting no change, and an error in a value of 0.58 eV, against a bar of 0.17", "least_change_taken_as_resolved": "0.75 eV"}}, "failed": {"barrier for electrons": "an error in a change of 0.83 eV, against a bar of 0.13 and 0.27 for predicting no change"}}, "warnings": "An alloy is one small ordered cell, the interfaces are undoped, and the atoms don't vibrate. Whether a layer could be grown, or would relax its strain, separate or take another structure, is untested. Each bulk layer keeps a centre of inversion, so a ferroelectric is calculated unpolarised. The superlattice's free planes can polarise. In five junctions with a titanate, barring their moves in the plane changed the r²SCAN line-up by up to 0.05 eV. Relaxed in the DFT code's r²SCAN, eleven alloys' lattice constants lay from 0.1% below to 0.8% above the interpolated ones, so an alloy's strains can be out by that much. Two B cations in equal amounts are in rock-salt order, whose gap may be far from a random alloy's. The layers share an AO plane at one interface and a BO₂ plane at the other, and the barriers are the mean of the two. Those planes leave no charge even where the cations' valences differ, so any electron gas is left out.", "definitions": "The barrier for electrons is the second layer's conduction edge less the first's, and that for holes is the first's valence edge less the second's. Of the four methods, the last is the result, and the only one that the check against measurements speaks of. The substrate only sets the lattice in the plane. Strain is positive under tension, against a lattice that in an alloy is interpolated linearly between calculated ones.", "barriers_from_the_first_layer_into_the_second_eV": {"r²SCAN": {"electrons": 1.061, "holes": 0.66}, "HSE06": {"electrons": 0.924, "holes": 0.94}, "dielectric-dependent hybrid": {"electrons": 1.183, "holes": 1.301}, "that hybrid with spin–orbit coupling": {"electrons": 1.251, "holes": 1.288}}, "calculated_alignment": "straddling (type I)", "layers": [{"material": "PbZr₀.₅Ti₀.₅O₃", "is_an_ordered_model_of_an_alloy": true, "strains_along_the_cell_vectors_in_the_plane_percent": [2.91, 2.91], "principal_strains_in_the_plane_percent": [2.91, 2.91], "strain_along_the_growth_percent": -2.3, "mean_bonds_A": {"Zr–O": 2.123, "Ti–O": 2.0}, "mean_B_O_B_angles_degrees": {"in the plane": 164.9, "across the plane": 161.7}, "electronic_permittivity_r2scan": 6.65, "share_of_exact_exchange": 0.15, "orbitals_of_the_edges_r2scan": {"valence": {"O 2p": 0.771, "Pb 6s": 0.225}, "conduction": {"O 2p": 0.015, "Zr 4d": 0.2, "Ti 3d": 0.761, "Pb 6p": 0.022}}, "gap_eV": {"r²SCAN": 2.335, "HSE06": 3.179, "dielectric-dependent hybrid": 3.139, "that hybrid with spin–orbit coupling": 3.07}, "structure_before_relaxing_A": {"symbols": ["O", "O", "O", "O", "O", "O", "O", "O", "O", "O", "O", "O", "Zr", "Ti", "Ti", "Zr", "Pb", "Pb", "Pb", "Pb"], "cell": [[5.871, 0.0, 0.0], [0.0, 5.871, 0.0], [0.0, 0.0, 7.930344]], "positions": [[1.320975, 1.614525, -0.198261], [4.256475, 1.320975, 0.198261], [1.614525, 4.550025, -0.198261], [4.550025, 4.256475, 0.198261], [0.293547, 0.0, 1.982586], [2.641953, 2.9355, 1.982586], [1.320975, 1.614525, 4.163433], [4.256475, 1.320975, 3.766911], [1.614525, 4.550025, 4.163433], [4.550025, 4.256475, 3.766911], [-0.293547, 0.0, 5.947758], [3.229047, 2.9355, 5.947758], [0.0, 0.0, 0.0], [2.9355, 2.9355, 0.0], [0.0, 0.0, 3.965172], [2.9355, 2.9355, 3.965172], [2.9355, 0.0, 1.982586], [0.0, 2.9355, 1.982586], [2.9355, 0.0, 5.947758], [0.0, 2.9355, 5.947758]]}, "structure_after_relaxing_A": {"symbols": ["O", "O", "O", "O", "O", "O", "O", "O", "O", "O", "O", "O", "Zr", "Ti", "Ti", "Zr", "Pb", "Pb", "Pb", "Pb"], "cell": [[5.871, 0.0, 0.0], [0.0, 5.871, 0.0], [-0.085854, 0.0, 7.88211]], "positions": [[1.426893, 1.502907, 7.607598], [4.357501, 1.502177, 0.27454], [1.427646, 4.368823, 7.60757], [4.358253, 4.368093, 0.274512], [0.294763, 0.000262, 2.046889], [2.59781, 2.935762, 1.894166], [1.379074, 1.433323, 4.215595], [4.40532, 1.432593, 3.666543], [1.379826, 4.438407, 4.215567], [4.406072, 4.437677, 3.666515], [5.490383, -0.000262, 5.835221], [3.187336, 2.935238, 5.987944], [-0.0, -0.0, -0.0], [2.9355, 2.9355, 0.0], [-0.042927, -0.0, 3.941055], [2.892573, 2.9355, 3.941055], [3.037727, -0.000506, 1.963355], [-0.145153, 2.934994, 1.9777], [2.74742, 0.000506, 5.918755], [0.0593, 2.936006, 5.90441]]}}, {"material": "Ba₀.₅Sr₀.₅Zr₀.₇₅Hf₀.₂₅O₃", "is_an_ordered_model_of_an_alloy": true, "strains_along_the_cell_vectors_in_the_plane_percent": [0.0, 0.0], "principal_strains_in_the_plane_percent": [0.0, 0.0], "strain_along_the_growth_percent": 0.05, "mean_bonds_A": {"Zr–O": 2.1, "Hf–O": 2.086}, "mean_B_O_B_angles_degrees": {"in the plane": 165.6, "across the plane": 162.7}, "electronic_permittivity_r2scan": 4.33, "share_of_exact_exchange": 0.231, "orbitals_of_the_edges_r2scan": {"valence": {"O 2p": 0.997}, "conduction": {"O 2p": 0.02, "Zr 4d": 0.8, "Hf 5d": 0.18}}, "gap_eV": {"r²SCAN": 4.056, "HSE06": 5.043, "dielectric-dependent hybrid": 5.623, "that hybrid with spin–orbit coupling": 5.609}, "structure_before_relaxing_A": {"symbols": ["O", "O", "O", "O", "O", "O", "O", "O", "O", "O", "O", "O", "Zr", "Zr", "Zr", "Hf", "Ba", "Sr", "Ba", "Sr"], "cell": [[5.871, 0.0, 0.0], [0.0, 5.871, 0.0], [0.0, 0.0, 8.302]], "positions": [[1.320975, 1.614525, -0.207571], [4.256475, 1.320975, 0.207571], [1.614525, 4.550025, -0.207571], [4.550025, 4.256475, 0.207571], [0.29352, 0.0, 2.0755], [2.64198, 2.9355, 2.0755], [1.320975, 1.614525, 4.358571], [4.256475, 1.320975, 3.943429], [1.614525, 4.550025, 4.358571], [4.550025, 4.256475, 3.943429], [-0.29352, 0.0, 6.2265], [3.22902, 2.9355, 6.2265], [0.0, 0.0, 0.0], [2.9355, 2.9355, 0.0], [0.0, 0.0, 4.151], [2.9355, 2.9355, 4.151], [2.9355, 0.0, 2.0755], [0.0, 2.9355, 2.0755], [2.9355, 0.0, 6.2265], [0.0, 2.9355, 6.2265]]}, "structure_after_relaxing_A": {"symbols": ["O", "O", "O", "O", "O", "O", "O", "O", "O", "O", "O", "O", "Zr", "Zr", "Zr", "Hf", "Ba", "Sr", "Ba", "Sr"], "cell": [[5.871, 0.0, 0.0], [0.0, 5.871, 0.0], [0.003316, -0.00282, 8.306502]], "positions": [[1.302512, 1.633706, 8.002694], [4.262219, 1.327353, -0.025103], [1.612097, 4.540827, 8.331604], [4.571804, 4.234475, 0.303807], [0.161223, 0.277731, 2.077505], [2.692042, 2.745584, 2.085665], [1.355482, 1.592464, 4.451707], [4.314373, 1.386005, 4.178162], [1.559943, 4.482176, 4.128339], [4.518833, 4.275716, 3.854795], [5.713093, -0.28055, 6.228996], [3.182274, 3.122596, 6.220837], [0.0, 0.0, 0.0], [2.9355, 2.9355, 0.0], [0.001658, -0.00141, 4.153251], [2.937158, 2.93409, 4.153251], [2.97218, -0.031346, 2.081928], [0.055964, 2.896672, 2.091071], [2.902136, 0.028527, 6.224574], [-0.052648, 2.971508, 6.21543]]}}], "superlattice": {"thicknesses_A": {"Ba₀.₅Sr₀.₅Zr₀.₇₅Hf₀.₂₅O₃": 22.8, "PbZr₀.₅Ti₀.₅O₃": 25.6}, "atoms_held": [1, 3, 6, 8, 11, 14, 17, 20, 23, 26, 29, 31, 34, 36, 39, 42, 45, 48, 51, 53, 56, 59, 63, 66, 70, 73, 76, 79, 82, 85, 89, 92, 95, 98, 102, 105, 108, 111, 115, 118], "structure_before_relaxing_A": {"symbols": ["O", "O", "O", "O", "O", "O", "O", "O", "O", "O", "O", "O", "O", "O", "O", "O", "O", "O", "O", "O", "O", "O", "O", "O", "O", "O", "O", "O", "O", "O", "O", "O", "O", "Zr", "Zr", "Zr", "Zr", "Zr", "Zr", "Zr", "Zr", "Hf", "Hf", "Hf", "Ba", "Ba", "Ba", "Sr", "Sr", "Sr", "Ba", "Ba", "Sr", "Sr", "Sr", "O", "O", "O", "O", "O", "O", "O", "O", "O", "O", "O", "O", "O", "O", "O", "O", "O", "O", "O", "O", "O", "O", "O", "O", "O", "O", "O", "O", "O", "O", "O", "O", "O", "O", "O", "O", "O", "O", "O", "Zr", "Zr", "Zr", "Ti", "Ti", "Ti", "Ti", "Ti", "Ti", "Ti", "Zr", "Zr", "Zr", "Pb", "Pb", "Pb", "Pb", "Pb", "Pb", "Pb", "Pb", "Pb", "Pb", "Pb", "Pb", "Pb"], "cell": [[5.871, 0.0, 0.0], [0.0, 5.871, 0.0], [-0.269906, -0.007755, 48.459738]], "positions": [[1.02929, 1.628771, 48.15593], [1.302512, 1.633706, 8.002694], [1.305828, 1.630886, 16.309196], [4.265535, 1.324533, 8.281399], [4.268851, 1.321713, 16.587901], [1.608781, 4.543647, 0.025102], [1.612097, 4.540827, 8.331604], [1.615413, 4.538007, 16.638106], [4.57512, 4.231655, 8.610309], [4.578436, 4.228835, 16.916811], [0.161223, 0.277731, 2.077505], [0.164539, 0.274911, 10.384007], [0.167855, 0.272091, 18.690509], [2.692042, 2.745584, 2.085665], [2.695358, 2.742764, 10.392167], [2.698674, 2.739944, 18.698669], [1.355482, 1.592464, 4.451707], [1.358798, 1.589644, 12.758209], [1.362114, 1.586824, 21.064711], [4.314373, 1.386005, 4.178162], [4.317689, 1.383185, 12.484664], [4.321005, 1.380365, 20.791166], [1.559943, 4.482176, 4.128339], [1.563259, 4.479356, 12.434841], [1.566575, 4.476536, 20.741343], [4.518833, 4.275716, 3.854795], [4.522149, 4.272896, 12.161297], [4.525465, 4.270076, 20.467799], [5.713093, 5.59045, 6.228996], [5.716409, 5.58763, 14.535498], [3.182274, 3.122596, 6.220837], [3.18559, 3.119776, 14.527339], [3.188906, 3.116956, 22.833841], [0.0, -0.0, 0.0], [0.003316, 5.86818, 8.306502], [0.006632, 5.86536, 16.613004], [2.938816, 2.93268, 8.306502], [2.942132, 2.92986, 16.613004], [0.001658, 5.86959, 4.153251], [0.004974, 5.86677, 12.459753], [0.00829, 5.86395, 20.766255], [2.937158, 2.93409, 4.153251], [2.940474, 2.93127, 12.459753], [2.94379, 2.92845, 20.766255], [2.97218, 5.839654, 2.081928], [2.975496, 5.836834, 10.38843], [2.978812, 5.834014, 18.694932], [0.055964, 2.896672, 2.091071], [0.05928, 2.893852, 10.397573], [0.062596, 2.891032, 18.704075], [2.902136, 0.028527, 6.224574], [2.905452, 0.025707, 14.531076], [5.818352, 2.971508, 6.21543], [-0.049332, 2.968688, 14.521932], [-0.046016, 2.965868, 22.828434], [1.500402, 1.495152, 24.538896], [1.414548, 1.495152, 32.421006], [1.328694, 1.495152, 40.303116], [4.345156, 1.494422, 25.087948], [4.259302, 1.494422, 32.970058], [4.173448, 1.494422, 40.852168], [4.357501, 1.502177, 0.27454], [1.501155, 4.361068, 24.538868], [1.415301, 4.361068, 32.420978], [1.329447, 4.361068, 40.303088], [4.345908, 4.360338, 25.08792], [4.260054, 4.360338, 32.97003], [4.1742, 4.360338, 40.85214], [4.358253, 4.368093, 0.274512], [0.282418, 5.863507, 26.860297], [0.196564, 5.863507, 34.742407], [0.11071, 5.863507, 42.624517], [2.585465, 2.928007, 26.707574], [2.499611, 2.928007, 34.589684], [2.413757, 2.928007, 42.471794], [1.366729, 1.425568, 29.029003], [1.280875, 1.425568, 36.911113], [1.195021, 1.425568, 44.793223], [4.392975, 1.424838, 28.479951], [4.307121, 1.424838, 36.362061], [4.221267, 1.424838, 44.244171], [1.367481, 4.430652, 29.028975], [1.281627, 4.430652, 36.911085], [1.195773, 4.430652, 44.793195], [4.393727, 4.429922, 28.479923], [4.307873, 4.429922, 36.362033], [4.222019, 4.429922, 44.244143], [5.563892, 5.862983, 22.766519], [5.478038, 5.862983, 30.648629], [5.392184, 5.862983, 38.530739], [5.30633, 5.862983, 46.412849], [3.174991, 2.927483, 30.801352], [3.089137, 2.927483, 38.683462], [3.003283, 2.927483, 46.565572], [-0.012345, 5.863245, 24.813408], [-0.098199, 5.863245, 32.695518], [-0.184053, 5.863245, 40.577628], [2.923155, 2.927745, 24.813408], [2.837301, 2.927745, 32.695518], [2.751447, 2.927745, 40.577628], [2.9355, 2.9355, 0.0], [-0.055272, 5.863245, 28.754463], [-0.141126, 5.863245, 36.636573], [-0.22698, 5.863245, 44.518683], [2.880228, 2.927745, 28.754463], [2.794374, 2.927745, 36.636573], [2.70852, 2.927745, 44.518683], [3.025382, 5.862739, 26.776763], [2.939528, 5.862739, 34.658873], [2.853674, 5.862739, 42.540983], [5.713502, 2.927239, 26.791108], [5.627648, 2.927239, 34.673218], [5.541794, 2.927239, 42.555328], [2.820929, 5.863751, 22.850053], [2.735075, 5.863751, 30.732163], [2.649221, 5.863751, 38.614273], [2.563367, -0.007249, 46.496383], [0.046955, 2.928251, 30.717818], [-0.038899, 2.928251, 38.599928], [-0.124753, 2.928251, 46.482038]]}, "structure_after_relaxing_A": {"symbols": ["O", "O", "O", "O", "O", "O", "O", "O", "O", "O", "O", "O", "O", "O", "O", "O", "O", "O", "O", "O", "O", "O", "O", "O", "O", "O", "O", "O", "O", "O", "O", "O", "O", "Zr", "Zr", "Zr", "Zr", "Zr", "Zr", "Zr", "Zr", "Hf", "Hf", "Hf", "Ba", "Ba", "Ba", "Sr", "Sr", "Sr", "Ba", "Ba", "Sr", "Sr", "Sr", "O", "O", "O", "O", "O", "O", "O", "O", "O", "O", "O", "O", "O", "O", "O", "O", "O", "O", "O", "O", "O", "O", "O", "O", "O", "O", "O", "O", "O", "O", "O", "O", "O", "O", "O", "O", "O", "O", "O", "Zr", "Zr", "Zr", "Ti", "Ti", "Ti", "Ti", "Ti", "Ti", "Ti", "Zr", "Zr", "Zr", "Pb", "Pb", "Pb", "Pb", "Pb", "Pb", "Pb", "Pb", "Pb", "Pb", "Pb", "Pb", "Pb"], "cell": [[5.871, 0.0, 0.0], [0.0, 5.871, 0.0], [-0.269906, -0.007755, 48.459738]], "positions": [[1.141934, 1.52039, 48.448882], [1.302512, 1.633706, 8.002694], [1.312384, 1.627116, 16.308179], [4.265535, 1.324533, 8.281399], [4.279265, 1.343366, 16.580799], [1.494117, 4.329152, 0.180014], [1.612097, 4.540827, 8.331604], [1.604073, 4.538226, 16.625798], [4.57512, 4.231655, 8.610309], [4.563866, 4.245907, 16.904856], [0.070044, 0.222529, 2.10064], [0.164539, 0.274911, 10.384007], [0.146899, 0.271557, 18.674672], [2.815256, 2.771355, 2.056488], [2.695358, 2.742764, 10.392167], [2.700161, 2.772836, 18.691421], [1.354858, 1.604731, 4.383441], [1.358798, 1.589644, 12.758209], [1.260449, 1.698424, 20.968294], [4.298542, 1.336925, 4.223326], [4.317689, 1.383185, 12.484664], [4.280447, 1.394178, 20.793447], [1.610431, 4.492305, 4.107506], [1.563259, 4.479356, 12.434841], [1.641121, 4.591877, 20.709008], [4.580034, 4.221572, 3.901233], [4.522149, 4.272896, 12.161297], [4.572878, 4.238711, 20.498515], [5.742886, 5.583274, 6.234827], [5.716409, 5.58763, 14.535498], [3.171647, 3.114461, 6.217536], [3.18559, 3.119776, 14.527339], [3.060312, 3.209476, 22.823083], [0.125334, -0.062025, 0.062569], [0.003316, 5.86818, 8.306502], [-0.001395, 5.866085, 16.600207], [2.938816, 2.93268, 8.306502], [2.936108, 2.935723, 16.604885], [0.014602, 5.849087, 4.165367], [0.004974, 5.86677, 12.459753], [-0.043395, 5.888588, 20.726495], [2.977172, 2.930886, 4.154132], [2.940474, 2.93127, 12.459753], [2.890057, 2.918798, 20.75186], [3.003346, 5.853073, 2.065669], [2.975496, 5.836834, 10.38843], [2.961328, 5.83687, 18.690853], [0.154192, 2.863345, 2.047714], [0.05928, 2.893852, 10.397573], [0.039242, 2.885362, 18.694698], [2.904769, 0.02529, 6.224403], [2.905452, 0.025707, 14.531076], [5.828462, 2.964307, 6.196939], [-0.049332, 2.968688, 14.521932], [-0.184761, 2.983353, 22.793736], [1.435865, 1.642307, 24.540988], [1.414548, 1.495152, 32.421006], [1.198705, 1.546567, 40.377517], [4.343818, 1.560735, 24.685506], [4.259302, 1.494422, 32.970058], [4.082503, 1.481017, 40.74594], [4.287915, 1.455238, 0.073827], [1.644365, 4.48966, 24.785062], [1.415301, 4.361068, 32.420978], [1.301713, 4.383631, 40.346823], [4.497393, 4.332413, 24.899438], [4.260054, 4.360338, 32.97003], [4.145636, 4.362797, 40.781654], [4.408067, 4.272261, 0.292947], [0.233988, 5.865819, 26.826048], [0.196564, 5.863507, 34.742407], [-0.240376, 6.056713, 42.636991], [2.964351, 2.962611, 26.681401], [2.499611, 2.928007, 34.589684], [2.451496, 2.871481, 42.51397], [1.389809, 1.386455, 28.958974], [1.280875, 1.425568, 36.911113], [1.051274, 1.541058, 44.651397], [4.421939, 1.380491, 28.641086], [4.307121, 1.424838, 36.362061], [4.026534, 1.416801, 44.532323], [1.543787, 4.448091, 28.825628], [1.281627, 4.430652, 36.911085], [1.194088, 4.511947, 44.601542], [4.541692, 4.340924, 28.569289], [4.307873, 4.429922, 36.362033], [4.20746, 4.525811, 44.430939], [5.974849, 5.624787, 22.788913], [5.679109, 5.698996, 30.635266], [5.392184, 5.862983, 38.530739], [5.420567, 5.919731, 46.469001], [3.221175, 2.969876, 30.78561], [3.089137, 2.927483, 38.683462], [2.59944, 2.909343, 46.620722], [-0.171433, 5.929567, 24.798776], [-0.098199, 5.863245, 32.695518], [-0.12022, 5.830261, 40.549029], [2.77882, 2.883096, 24.706178], [2.837301, 2.927745, 32.695518], [2.922324, 2.963606, 40.581551], [3.107502, 2.936677, 0.153475], [-0.215537, 5.898355, 28.727978], [-0.141126, 5.863245, 36.636573], [-0.054743, 5.839447, 44.566037], [2.781819, 2.819911, 28.764781], [2.794374, 2.927745, 36.636573], [2.849145, 3.080799, 44.548074], [2.5895, 5.557483, 26.804162], [2.939528, 5.862739, 34.658873], [3.109648, 6.01625, 42.605642], [5.436897, 3.044277, 26.704882], [5.627648, 2.927239, 34.673218], [5.977722, 2.712834, 42.568276], [2.610237, 5.691681, 22.840729], [2.555614, 5.81386, 30.718352], [2.649221, 5.863751, 38.614273], [3.034663, 0.292142, 46.444014], [-0.18283, 3.091461, 30.650676], [-0.038899, 2.928251, 38.599928], [0.186416, 2.794728, 46.625298]]}}, "run_times": ["r²SCAN relaxation of a strained layer in the DFT code, 4 runs (20 atoms): 55 to 181 s each on 16 vCPUs (Intel Xeon).", "r²SCAN bands and permittivity of a strained layer in the DFT code, 2 runs (20 atoms): 133 to 334 s each on 16 vCPUs (Intel Xeon).", "r²SCAN, HSE06, dielectric-dependent hybrid and spin–orbit levels of a strained layer in the DFT code, 2 runs (20 atoms): 220 to 231 s each on 16 vCPUs (Intel Xeon).", "r²SCAN relaxation of the superlattice (120 atoms): 537 s on 16 vCPUs (Intel Xeon)."]}